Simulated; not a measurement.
{"formula": "Sr2LaZn3", "space_group": "Cmmm", "property": "orbital make-up of the electronic states", "method": {"name": "r²SCAN, with Löwdin's projections of the states", "program": "our DFT code", "known_error": "In our tests on 61 crystals, our DFT code and VASP agreed within 0.05 eV on a centre and 1 point on a share nine times in ten, but another choice of orbitals often changes a share by 10 to 60% of itself, and typically moves a centre by 0.1 eV, or by 0.3 for an early metal's d and 0.7 for a metal's p."}, "notes": ["Our DFT code projects the states on free atoms' orbitals, made orthogonal by Löwdin's method, and our own script averages over energy, so counts and shares are approximate.", "A shell's centre is the mean energy of the middle 80% of its filled states, over all its element's atoms, and its marks are the means around their 10% and 90% points. Its count includes its share of the bonds, so a formally empty shell has one too.", "In our tests against measurement (in arXiv:1505.05245 and arXiv:2007.11150), r²SCAN put the d states of Zn and Cd 1.6 to 3.2 eV too high.", "Energies are from the Fermi level, and states are counted down to −12 eV, or −17 for La 5d and Zn 3d. A shell may have gaps between its marks, so its centre is a mean and needn't be a level. Weight in a distant band can pull a mark far out, and the centre too.", "Densities of states are of both spins, and are converged to about 5%, except beside narrow peaks and in dips. Those at the Fermi level are averaged over about 0.1 eV, so beside a steep edge they take in its tail.", "The rest of the states lies in shells that aren't named, such as most elements' outer s, or in no orbital, as between the atoms. Most metals' empty p shells aren't projected on, so their neighbours' counts and shares take in part of that weight.", "The empty d shell of Sr is projected on for the shares, and not for the counts.", "The d shells of Sr and La are wide enough to take in part of the neighbours' states, so their weight in the filled states and at the Fermi level can be too high.", "The f shell of La is empty in the free atom, so its count is mixed in from other states, and its weight in the filled states and at the Fermi level depends much on the projection."], "values": {"filled_shells": {"La 5d": {"electrons_per_atom": 3.1, "centre_eV": -1.56, "lower_mark_eV": -4.2, "upper_mark_eV": -0.3}, "La 4f": {"electrons_per_atom": 0.2, "centre_eV": -0.79, "lower_mark_eV": -3.7, "upper_mark_eV": -0.1}, "Zn 3d": {"electrons_per_atom": 10.0, "centre_eV": -7.21, "lower_mark_eV": -7.3, "upper_mark_eV": -7.1}}, "states_at_the_fermi_level_per_eV_per_atom": 0.65, "mean_states_per_eV_per_atom_in_ranges_from_the_fermi_level": {"−1.5 to 0 eV": 0.69, "−0.3 to 0 eV": 0.61, "0 to 0.3 eV": 0.74, "0 to 1.5 eV": 0.69}, "shares_at_the_fermi_level_percent": {"Sr 4d": 32, "La 5d": 31, "La 4f": 4, "Zn 3d": 1, "the rest": 33}, "states_at_the_fermi_level_per_eV_per_atom_of_its_element": {"Sr 4d": 0.62, "La 5d": 1.2, "La 4f": 0.16, "Zn 3d": 0.007}}, "structure": {"cell": {"a": 5.449, "b": 16.36, "c": 7.609}, "sites": [["Sr", "2a", 0, 0, 0], ["Sr", "2d", 0, 0, 0.5], ["Sr", "4i", 0, 0.3327, 0], ["La", "4j", 0, 0.3371, 0.5], ["Zn", "4l", 0, 0.5, 0.2613], ["Zn", "8n", 0, 0.1725, 0.2745]], "relaxed_in": "r²SCAN", "starting_structure": "a calculated one from the Alexandria database"}, "ground_state": {"method": "r²SCAN", "program": "our DFT code", "energy_above_hull_meV_per_atom": 41, "magnetic_order": "none"}, "notes_on_the_results": {"notes": ["Within 1.5 eV of the Fermi level the density of states, per eV and atom and averaged over about 0.1 eV, is highest (0.98) at the upper end of that range. Within 1.5 eV of the Fermi level it is lowest (0.27) at the lower end of that range."]}, "run_times": {"this_property": ["Our DFT code, r²SCAN single point with density of states, 2 runs (12 atoms, 245 k-points, 1,521-point k-mesh for the density of states): 62 to 63 s each on 16 vCPUs (AMD EPYC).", "Of these, the runs added for the analysis of the shells (methods run: r²SCAN) used 17 vCPU-minutes.", "Of these, the runs added for the analysis of the Fermi level (methods run: r²SCAN) used 17 vCPU-minutes.", "A calculation may also rest on runs that weren't added for it."]}}